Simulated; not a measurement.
{"formula": "Ti4Mn3Pt", "space_group": "Pmmm", "property": "plasma frequency and Fermi velocity", "method": {"name": "r²SCAN", "program": "The DFT code and BoltzTraP2 26.3.1", "known_error": "In our tests on 28 metals, its plasma frequencies missed the measured ones by 13% in the median and were mostly too high, most of all in the magnets Fe and FeSn, at 1.7 and 2.6 times the measured."}, "notes": ["BoltzTraP2 interpolated the bands from 322 irreducible k-points. The sums over the Fermi surface are at 300 K, without spin–orbit coupling. The plasma frequency is Drude's, unscreened. All electrons are taken to have one mean free path λ, which isn't calculated. Correlations that make electrons heavier are left out.", "These are the figures of the magnetic order that is given, and can change much with that order.", "The remaining notes are on the crystal's structure and ground state.", "r²SCAN can give a metal moments that are too large, or that the real one lacks, and can choose the wrong order."], "structure": {"cell": {"a": 3.048, "b": 4.33, "c": 8.391}, "sites": [["Ti", "1a", 0, 0, 0], ["Ti", "1c", 0, 0, 0.5], ["Ti", "2r", 0, 0.5, 0.2347], ["Mn", "1f", 0.5, 0.5, 0], ["Mn", "2s", 0.5, 0, 0.2507], ["Pt", "1h", 0.5, 0.5, 0.5]], "relaxed_in": "r²SCAN", "starting_structure": "a calculated one from the Alexandria database"}, "values": {"plasma_frequency_eV": 3.89, "rms_fermi_velocity_1e5_m_per_s": 4.25, "resistivity_times_mean_free_path_1e-16_ohm_m2": 15.3, "lowest_plasma_frequency_eV": 3.35, "highest_plasma_frequency_eV": 4.51, "resistivity_times_mean_free_path_along_best_axis_1e-16_ohm_m2": 11.1, "resistivity_times_mean_free_path_along_worst_axis_1e-16_ohm_m2": 21.4, "spin_polarisation_of_current_percent": -16}, "ground_state": {"method": "r²SCAN", "program": "dft", "energy_above_hull_meV_per_atom": 30, "magnetic_order": "ferrimagnetic"}, "notes_on_the_results": {"notes": ["The plasma frequency is 4.51 eV along a, 3.71 along b and 3.35 along c, with a root mean square of 3.89.", "The resistivity times λ is 11.1 × 10⁻¹⁶ Ω m² along a, 16.8 along b and 21.4 along c, with a harmonic mean of 15.3.", "The mean plasma frequency is 2.53 eV for the majority spin and 2.96 eV for the minority spin, which add in squares. In these sums the two spins have 0.08 and 0.37 states per eV and atom, with root-mean-square velocities of 6.63 and 3.55 × 10⁵ m/s. With one relaxation time, the current's spin polarisation is 16%, in favour of the minority spin."]}, "run_times": {"this_property": ["r²SCAN single point with band energies, 3 runs (8 atoms, 704 k-points, spin-polarised): from 13 s (bands at 120 k-points) to 27 s (bands at 320 k-points) on 16 vCPUs (AMD EPYC), summing to 66 s.", "BoltzTraP2, band interpolation and Boltzmann transport, 2 runs (8 atoms, 17 bands): 13 s (120 irreducible k-points) and 16 s (322 irreducible k-points) on 4 vCPUs (AMD EPYC).", "Together these used 20 vCPU-minutes."]}}